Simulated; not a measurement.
{"material": "amorphous As₁₀Ge₉In₈Te₇₃", "nominal_atomic_percent": {"As": 10.0, "Ge": 9.0, "In": 8.0, "Te": 73.0}, "how_its_cells_were_made": "A learned potential (a NEP) cooled 6 melts of about 100 atoms (starting temperature 1200 K) at 0.7 K/ps, under 0.3 GPa, and another, PET-MAD, annealed them. VASP, in r²SCAN+rVV10 without spin, then relaxed each glass's atoms and volume at 0 K. The melts were cooled under a load, which was chosen to bring six trial glasses near their measured densities. So fast a quench leaves more disorder than a real glass has, and the composition may really crystallise or unmix.", "cells": 6, "density": {"method": "The volume that VASP's r²SCAN+rVV10 gave after the learned potential's quench.", "known_error": "It was about 4% under the measured density in 32 chalcogenide glasses and films.", "g_per_cm3": 5.55}, "thermal_conductivity": {"method": "Calculated by the harmonic theory of Allen and Feldman, in r²SCAN+rVV10 without spin, by our plane-wave PAW DFT code. That relaxed each cell's atoms again at its volume, to 0.003 eV/Å, and found its force constants by perturbation theory, at 300 eV and Γ. They were interpolated to 4×4×4 wavevectors, with the long-ranged forces of the Born charges. Those forces are left out in cells 5 and 6, where the filled and empty levels at that k-point, which may be a defect's, lie within 0.5 eV, and the levels there are smeared by 0.05 eV. A mode's diffusivity sums its couplings to the others by the heat flux, and we gave that sum's delta function a Gaussian's standard deviation of 0.27 to 0.28 meV, which is four spacings of the lower half of the modes. The modes have Bose–Einstein statistics, and the structure is frozen at every temperature. Anharmonicity, the long free paths of sound waves, any electrons' heat and a film's interfaces are left out.", "known_error": "It usually reads low, and it failed its check on changes. For about 35 chalcogenide glasses and films at room temperature, it gave a median of about 0.75 of the measured value, and 0.6 to 1.15 for eight in ten. Most bulk selenides read about 0.7, as did Ge₂Sb₂Te₅, the best-measured film, while one laboratory's films and two Te-rich glasses mostly read high. It followed the changes among bulk Ge–Ga–Se glasses, but among like tellurides it did worse than assuming none. Other temperatures are unchecked, and many such glasses soften or crystallise below 600 K.", "numerical_tests": "In tests on about ten chalcogenide cells, another k-point moved the value at 300 K by up to 4%, and the recommended 500 eV by about 1% at most. Leaving out the Born charges' forces lowered it by 2 to 6%. VASP's force constants, with our own sum, gave 7% more in one cell. Twice the atoms moved GeSe₂'s by −1 ± 3%.", "cautions": ["Some of these results are doubtful; see the notes after them."], "at_300_k_w_per_m_k": 0.129, "its_standard_error_over_the_cells": 0.002, "by_cell_at_300_k_w_per_m_k": {"1": 0.125, "2": 0.124, "3": 0.136, "4": 0.126, "5": 0.132, "6": 0.132}, "thermal_diffusivity_at_300_k_mm2_per_s": 0.112, "by_temperature_w_per_m_k": {"100 K": 0.123, "150 K": 0.127, "200 K": 0.128, "250 K": 0.129, "300 K": 0.129, "400 K": 0.13, "500 K": 0.13, "600 K": 0.13}, "notes_on_the_results": {"cautions": ["In cells 2, 4 and 5, some interpolated modes away from Γ are imaginary, and are left out."]}}, "minimum_thermal_conductivity": {"method": "Cahill and Pohl's formula, for comparison, with the speeds of sound from Voigt's averages of VASP's r²SCAN+rVV10 elastic constants. For those a learned potential proposed how the ions follow a strain.", "known_error": "It reads high. For about 35 chalcogenides, the value at 300 K was a median 1.3 times the measured one, and 1.1 to 2.1 for eight in ten. Such cells' Young's moduli average about 14% under the measured ones, so the speeds are probably a little low.", "longitudinal_and_transverse_speeds_km_per_s": [2.16, 1.14], "at_300_k_w_per_m_k": 0.23, "at_high_temperature_w_per_m_k": 0.23}, "thermodynamics": {"method": "Our harmonic sums over the same r²SCAN+rVV10 modes of our DFT code, at constant volume.", "known_error": "They weren't checked against measurements. They leave out anharmonicity, expansion, the glass transition and the configurational entropy.", "heat_capacity_j_per_g_k": {"100 K": 0.174, "150 K": 0.194, "200 K": 0.202, "250 K": 0.206, "300 K": 0.209, "400 K": 0.211, "500 K": 0.212, "600 K": 0.213}, "vibrational_entropy_at_300_k_j_per_k_and_mole_of_atoms": 49.0, "zero_point_energy_mev_per_atom": 18.8}, "vibrations": {"method": "Our sums over the same harmonic r²SCAN+rVV10 modes and Allen–Feldman diffusivities of our DFT code, with the cells pooled. A participation ratio is 1 where all atoms share a mode's energy equally.", "known_error": "They weren't checked against measurements. In four cells of various glasses, VASP's wavenumbers agreed within about 5 cm⁻¹ (root mean square). So small a cell describes the lowest band poorly, and overstates a localised mode's participation ratio.", "columns": ["per cent of the modes", "their mean diffusivity in mm²/s", "per cent of the conductivity at 300 K", "their mean participation ratio at Γ", "per cent of the infrared intensity at Γ, by the Born charges of cells 1, 2, 3 and 4"], "by_wavenumber_per_cm": {"0 to 20": [3.9, 0.457, 16.5, 0.38, 1.5], "20 to 40": [13.3, 0.245, 29.8, 0.48, 5.9], "40 to 60": [16.3, 0.17, 25.3, 0.47, 9.9], "60 to 80": [14.9, 0.118, 16.0, 0.42, 11.0], "80 to 100": [9.0, 0.061, 5.0, 0.28, 9.2], "100 to 120": [5.9, 0.028, 1.5, 0.13, 8.3], "120 to 140": [6.7, 0.027, 1.6, 0.16, 12.7], "140 to 160": [8.1, 0.028, 2.0, 0.15, 11.6], "160 to 180": [7.3, 0.02, 1.3, 0.11, 10.6], "180 to 200": [6.2, 0.01, 0.5, 0.06, 7.5], "200 to 220": [4.7, 0.008, 0.3, 0.06, 6.8], "220 to 240": [2.8, 0.005, 0.1, 0.04, 4.0], "240 to 260": [0.8, 0.0, 0.0, 0.02, 0.9], "260 to 280": [0.2, 0.0, 0.0, 0.02, 0.1]}}, "dielectric_response": {"method": "Perturbation theory in r²SCAN+rVV10 by our DFT code, on one shifted k-point, with the ions' part from the harmonic modes at Γ. One soft mode can dominate that part in a cell, so these are medians over cells 1, 2, 3 and 4.", "known_error": "These weren't checked against measurements, and defect levels in a quenched cell's gap can inflate them. In 99 chalcogenide cells the electronic constant was a median 6% above that of a method in VASP, and the static one 9%. In cells 1, 2, 3 and 4, the program warned that the k-points may be too few for this response.", "electronic_dielectric_constant": 15.2, "static_dielectric_constant": 35.0, "mean_born_charges_e": {"As": 1.25, "Ge": 2.01, "In": 2.89, "Te": -0.74}}, "run_times": ["r²SCAN+rVV10 relaxation, perturbation theory with a field and Allen–Feldman sums in our DFT code, 4 runs (100 atoms): 3,116 to 3,572 s each on 16 vCPUs (AMD EPYC).", "r²SCAN+rVV10 relaxation, perturbation theory and Allen–Feldman sums in our DFT code, 2 runs (100 atoms): 2,961 to 3,559 s each on 16 vCPUs (AMD EPYC)."]}